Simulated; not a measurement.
{"formula": "Al7BN8", "space_group": "Cm", "property": "point defect", "of": {"defect": "Si on B's site"}, "method": {"name": "r²SCAN supercell at one k-point, searched from several starting structures in PBEsol, corrected for its size, and set against HSE06's band edges, with the energies of the states that are stable or nearly so from a larger supercell of 240 atoms", "program": "VASP 6.6.1, with our DFT code for the band edges and the permittivity, and pydefect 0.10.1 for the correction", "known_error": "Twenty donors' levels were 0.15 eV from measured ones on average, but the seven deeper than 0.1 eV were 0.4 off and the worst 1.4; formation energies were 0.5 eV off for Schottky and Frenkel pairs, nearly all in halides, and a like calculation of neutral oxygen vacancies was 0.8 eV off; those tests had no larger supercell."}, "notes": ["Charges from +1 to −1 were calculated, in a supercell of 96 atoms whose images lie 9.8 Å apart. There, at one mean-value k-point, away from Γ, VASP relaxed eleven defect structures with PBEsol, and then, with r²SCAN, the best at each charge that the defect held. A relaxation stops, often at its first step in the second functional, once it is predicted to gain under 4 meV more in the first or 8 meV in the second, and that gain is counted. One that runs out of steps may have up to 50 meV left. The size correction (after Kumagai and Oba) uses a static permittivity of 8.9 to 9.6 by axis.", "The remaining notes are on the crystal's structure and ground state.", "The gap in r²SCAN is typically 20 to 30% too narrow, by our tests."], "caution": "Some of these results are doubtful; see the notes after them.", "structure": {"cell": {"a": 9.765, "b": 6.091, "c": 7.182, "beta": 132.7}, "sites": [["Al", "2a", 0, 0, 0], ["Al", "2a", 0.0951, 0, 0.6771], ["Al", "2a", 0.5158, 0, 0.004], ["Al", "4b", 0.2637, 0.2519, 0.5113], ["Al", "4b", 0.3422, 0.2446, 0.1726], ["B", "2a", 0.5887, 0, 0.6741], ["N", "2a", 0.3235, 0, 0.0039], ["N", "2a", 0.4203, 0, 0.6709], ["N", "2a", 0.7938, 0, 0.9766], ["N", "2a", 0.9055, 0, 0.6749], ["N", "4b", 0.0727, 0.2707, 0.5221], ["N", "4b", 0.1504, 0.2458, 0.1743]], "relaxed_in": "r²SCAN", "starting_structure": "an ordered model of a disordered alloy, made by putting other elements into a structure from the Materials Project or the Crystallography Open Database and relaxing it with the learned potential PET-OMat"}, "values": {"host_band_gap_eV": 5.09, "stable_charges": null, "transition_levels": [{"charges": "+1/0", "above_valence_band_eV": null, "below_conduction_band_eV": null}], "formation_energy_with_fermi_level_at_valence_band_top_eV": {"+1": -5.03, "0": null}, "formation_energy_with_fermi_level_in_mid_gap_eV": -2.48, "growth_for_these_energies": {"favours_the_defect": "most", "chemical_potentials_from_elements_at_0_K_eV": {"Si": 0.0, "B": -0.51}, "in_equilibrium_with": ["the phases into which the crystal would decompose, in its place", "elemental Si", "solid AlN from the Materials Project", "solid Si₃N₄ from the Materials Project"]}}, "ground_state": {"method": "r²SCAN", "program": "our DFT code", "energy_above_hull_meV_per_atom": 136, "magnetic_order": "none"}, "notes_on_the_results": {"notes": ["Aligned by the mean electrostatic potential, HSE06's valence-band top lies 0.67 eV below r²SCAN's, and its conduction-band bottom 0.06 eV above r²SCAN's, whose gap is 4.35 eV with the supercell's settings. Unless it is said below, a deep level stays put while those edges move, so its depth changes by that edge's shift.", "With r²SCAN, VASP also relaxed the states that are stable or nearly so in a larger supercell, of 240 atoms whose images lie 14.4 Å apart, and corrected them likewise. That changed their energies by −0.01 eV at +1 and +0.12 eV at −1. The results include those changes, while the structures and any other state's energy are the first cell's. Counting from the valence-band top, the first cell alone gave (+1/−1) unsettled at 4.63 eV.", "The level (+1/0) isn't settled: at a charge of 0, the search for a trapped electron found only one that has at most a quarter of its orbital on any one atom, and whose depth this method can't give.", "At a charge of +1, it has 4 N at 1.78 Å, where B had 4 N at 1.63 to 1.71 Å. At a charge of −1, it has 4 N at 1.75 to 1.79 Å, where B had 4 N at 1.63 to 1.71 Å.", "These energies put the crystal 136 meV per atom above its competing phases of other formulas, so it is taken as level with them, which narrows the chemical potentials' range or fixes them.", "These further numbers aren't settled. A state at a charge of 0 isn't counted, since a carrier might trap itself more deeply. If it is counted, then by r²SCAN's own states, at +1, 0 and −1, the metastable (+1/0) lies 0.40 eV below the conduction-band bottom. At a charge of 0 the search for a trapped electron found one that is bound by 0.71 eV, but only 15% of it lies on its leading atom. The distortion that traps the electron costs 1.38 eV, so that its light would peak at 3.00 eV.", "At a charge of −1, but for the move of the conduction-band bottom to HSE06's, electrons are bound hardly more deeply than in the perfect crystal, if at all, and may lie on the host. So that charge isn't counted. Whether a charge more negative than 0 is stable isn't known, since that turns on an energy that this method can't give.", "These numbers aren't settled, and are only for information. The charges that came out stable are +1 and −1. With the Fermi level at the valence-band top, the formation energy came out at −0.01 eV or less at a charge of 0 and 4.35 eV at −1. A bound isn't a run's energy, but that of the next charge with a weakly bound carrier added. Counted from the valence-band top, the runs put the level (+1/−1) at 4.69 eV.", "N₂ is taken as no richer than at 1000 K and 1 bar, and all else is at 0 K. With the Fermi level less than 5.03 eV above the valence-band top its energy is below zero, so it would form until it had pushed the Fermi level back. No growth is in equilibrium with so unstable a crystal. Its own atoms' chemical potentials are on average 0.14 eV higher than those that are used, and one element's may be several times that, which would shift the formation energies, but not the levels. When neutral it costs about nothing, so it mixes freely with the host.", "Only the nearest neighbours are listed, so longer bonds may be left out. HSE06 often makes so wide a gap too narrow, by a few tenths of an eV or, in the widest, by over 2 eV, so levels may lie further from one edge or both than is given, and one just inside the true gap may be missed. The edges' error also passes into the formation energies of charged states, and of those with a shallow or localised carrier."]}, "run_times": {"this_property": ["Our DFT code, r²SCAN single point (16 atoms, 4×4×4 k-mesh): 10 s on 4 vCPUs (AMD EPYC).", "Our DFT code, HSE06 single point (16 atoms, 32 k-points): 18 s on 16 vCPUs (AMD EPYC).", "Our DFT code, r²SCAN single point with band energies (16 atoms, 108 k-points, bands at 4 k-points): 11 s on 4 vCPUs (AMD EPYC).", "Our DFT code, r²SCAN DFPT Γ-point phonons, permittivity and Born charges with their ground state (16 atoms, 4×4×4 k-mesh, further k-points of its own for the field's response): 24 s on 16 vCPUs (AMD EPYC).", "pydefect, finite-size charge corrections, 20 runs: 2 to 3 s each on 4 vCPUs (AMD EPYC), summing to 47 s.", "Its runs, timed or not, include those on the perfect crystal, and any on an element, but not those behind its hull of competing phases."]}}